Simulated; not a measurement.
{"formula": "AgCd2GaS4", "space_group": "Pmn2_1", "property": "the gap in a hybrid whose exact exchange follows the crystal's screening at every distance", "method": {"name": "a range-separated dielectric-dependent hybrid, starting from the crystal as relaxed in r²SCAN", "program": "dft", "run_in": "DD-RSH-CAM with spin–orbit coupling", "in_general": "DD-RSH-CAM (Chen et al., 2018, Phys. Rev. Materials 2, 073803) has full exact exchange at short range, and at long range a share 1/ε∞, by r²SCAN. Elements beyond Ni bring spin–orbit coupling, except beside some lanthanides. Zero-point motion is omitted. On 37 semiconductors without O or Cu, at measured cells, its mean error was 0.16 eV, and plain HSE06's 0.22. Many oxides' gaps are 0.5 to 1 eV too wide. The DFT code gives the permittivity, the screening and the levels. Our own scripts fit the range, and find the band edges, taking levels between the k-mesh's points from a like hybrid of shorter range."}, "notes": ["The DFT code calculated the crystal as relaxed in r²SCAN, with no atom moved, and made its orbitals self-consistent in the dielectric-dependent hybrid DD-RSH-CAM. Here its share of exact exchange falls from 100% at short range to 17.5% at long range, and the rest is PBE's. The share is half way down when two electrons are 0.38 Å apart."], "structure": {"cell": {"a": 8.178, "b": 6.926, "c": 6.631}, "sites": [["Ag", "2a", 0, 0.1596, 0], ["Cd", "4b", 0.2472, 0.3239, 0.496], ["Ga", "2a", 0, 0.8228, 0.4998], ["S", "2a", 0, 0.1338, 0.6146], ["S", "2a", 0, 0.8201, 0.1557], ["S", "4b", 0.2324, 0.6749, 0.6125]], "relaxed_in": "r²SCAN", "starting_structure": "a measured one from the Crystallography Open Database"}, "values": {"band_gap_by_DD-RSH-CAM_in_eV": 2.81, "excess_of_the_least_direct_gap_over_the_band_gap_by_DD-RSH-CAM_in_eV": 0, "electronic_permittivity_by_r²SCAN": 5.71, "inverse_range_of_the_screening_in_Å⁻¹": 1.24}, "notes_on_the_results": {"notes": ["The share at long range is the inverse of the electronic permittivity, which by perturbation theory in r²SCAN is 5.71, the mean of the principal values 5.63, 5.70 and 5.79.", "The inverse range, μ = 1.24 Å⁻¹, is fitted to the screening, as calculated at 1576 wavevectors in the random-phase approximation on r²SCAN's bands.", "Band gap in DD-RSH-CAM, with spin–orbit coupling: 2.81 eV, direct, at Γ. Without the coupling the band gap is 2.82 eV. The change that the coupling makes was found on a coarser k-mesh."]}, "run_times": {"this_calculation": ["r²SCAN DFPT permittivity and Born charges with their ground state (16 atoms, 48 k-points, 180-point k-mesh for the density and further k-points of its own for the field's response): 4.9 min on 16 vCPUs (Intel Xeon).", "RPA@r²SCAN dielectric matrix at one q-point with its ground state (16 atoms, 2 k-points, 1,567 empty bands, 150 eV screening cutoff): 2.3 min on 16 vCPUs (Intel Xeon).", "DD-RSH-CAM single point, 2 runs (16 atoms): 48 s (12 k-points) and 2.9 min (36 k-points) on 16 vCPUs.", "DD-RSH-CAM's screened stand-in single point with band energies, 2 runs (16 atoms, bands at 4 k-points): 88 s (12 k-points) and 4.8 min (36 k-points) on 16 vCPUs.", "r²SCAN+SOC single point with band energies (16 atoms, 3×3×3 k-mesh, with a search for the band edges over many further k-points): 67 s on 16 vCPUs (Intel Xeon).", "DD-RSH-CAM+SOC single point (16 atoms, 12 k-points): 6.4 min on 16 vCPUs (Intel Xeon).", "Together these used 6.6 vCPU-hours."]}}